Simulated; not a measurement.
{"formula": "RuAs2", "space_group": "Pnnm", "property": "the gap and the moments in HISS, a hybrid with two range separations", "method": {"name": "a middle-range hybrid, starting from the crystal as relaxed in r²SCAN", "program": "dft", "run_in": "HISS", "in_general": "HISS has exact exchange only at middle range (Lucero et al., 2012). Spin–orbit coupling and zero-point motion are left out. Allowing for those, in our tests it usually beat HSE06 in main-group semiconductors above 1.5 eV (tetrahedral ones mostly within 0.3), copper and silver halides, and wide-gap ionic crystals, though there it stays too narrow. Narrower gaps were too wide, and transition-metal oxides' by up to 3 eV. The DFT code gives the levels and the moments, and our own scripts find the band edges among them.", "caveats": ["The authors of HISS fitted its three parameters partly to the band gaps of a small set of solids, and this crystal may have been among them."]}, "notes": ["The DFT code calculated the crystal as relaxed in r²SCAN, with no atom moved, in HISS, which has exact exchange only at middle range, on PBE: at most 36%, where two electrons are 0.8 Å apart, and none where they meet or are far apart."], "values": {"band_gap_by_HISS_in_eV": 1.19, "excess_of_the_least_direct_gap_over_the_band_gap_by_HISS_in_eV": 0.61}, "structure": {"cell": {"a": 5.435, "b": 6.202, "c": 3.001}, "sites": [["Ru", "2a", 0, 0, 0], ["As", "4g", 0.1708, 0.3668, 0]], "relaxed_in": "r²SCAN", "starting_structure": "a measured one from the Crystallography Open Database"}, "notes_on_the_results": {"notes": ["Band gap (HISS): 1.19 eV, indirect, from a point near k = (0.5, 0.5, 0.16) to a point near k = (0, 0, 0.22). The least direct gap is 1.80 eV, at a point near k = (0, 0.24, 0.25). r²SCAN's own gap is 0.57 eV, and its least direct gap is 0.95 eV. Here k is in the reciprocal axes of the conventional cell."]}, "run_times": {"this_calculation": ["HISS single point with band energies (6 atoms, 225 k-points, bands at 10 k-points): 2.2 min on 16 vCPUs (AMD EPYC)."]}}